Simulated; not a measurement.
{"formula": "ZrTiO4", "space_group": "P1", "property": "electric field gradients and quadrupole couplings", "method": {"name": "r²SCAN", "program": "dft", "known_error": "In our tests on 74 crystals, 83 quadrupole couplings of various elements lay typically 10% from the measured ones, and within 25% four times in five, though small ones can be far off."}, "notes": ["The gradients are for atoms at rest. Vzz is the tensor's principal value of largest size. A coupling is the size of eQVzz/h, for the isotope's tabulated quadrupole moment Q (Stone, IAEA, INDC(NDS)-0833, 2021). A site's number counts its element's sites in the structure's order.", "The remaining notes are on the crystal's structure and ground state.", "In a wide-gap oxide of Ti, V, Nb, Ta, Mo or W, the gap in r²SCAN is typically 0 to 15% below the measured edge of absorption, by our tests."], "caution": "Some of these results are doubtful; see the notes after them.", "structure": {"cell": {"a": 4.911, "b": 5.388, "c": 10.003, "alpha": 94.71, "beta": 92.35, "gamma": 91.24}, "sites": [["Zr", "1a", 0, 0, 0], ["Zr", "1a", 0.0195, 0.0175, 0.5007], ["Zr", "1a", 0.4355, 0.5023, 0.0041], ["Zr", "1a", 0.9476, 0.5771, 0.7197], ["Ti", "1a", 0.4733, 0.4774, 0.4781], ["Ti", "1a", 0.4937, 0.1166, 0.7422], ["Ti", "1a", 0.521, 0.0763, 0.2339], ["Ti", "1a", 0.9761, 0.5894, 0.2366], ["O", "1a", 0.1769, 0.6933, 0.8917], ["O", "1a", 0.177, 0.332, 0.1395], ["O", "1a", 0.2146, 0.665, 0.3951], ["O", "1a", 0.2295, 0.8802, 0.6532], ["O", "1a", 0.237, 0.3634, 0.6153], ["O", "1a", 0.2344, 0.1975, 0.8783], ["O", "1a", 0.2722, 0.8297, 0.145], ["O", "1a", 0.3112, 0.1639, 0.3842], ["O", "1a", 0.6568, 0.1758, 0.0735], ["O", "1a", 0.6657, 0.4201, 0.8334], ["O", "1a", 0.7102, 0.411, 0.3192], ["O", "1a", 0.7238, 0.2316, 0.594], ["O", "1a", 0.7392, 0.7099, 0.556], ["O", "1a", 0.7397, 0.9183, 0.8191], ["O", "1a", 0.7855, 0.6845, 0.081], ["O", "1a", 0.7993, 0.9164, 0.3145]], "relaxed_in": "r²SCAN", "starting_structure": "a calculated one from the Alexandria database"}, "values": {"sites": {"Zr1": {"Vzz_1e21_V_per_m2": -7.8, "asymmetry": 0.72, "isotope": "91Zr", "quadrupole_coupling_size_MHz": 33.2, "highest_NQR_line_MHz": 9.2}, "Zr2": {"Vzz_1e21_V_per_m2": 8.94, "asymmetry": 0.4, "isotope": "91Zr", "quadrupole_coupling_size_MHz": 38.0, "highest_NQR_line_MHz": 11.1}, "Zr3": {"Vzz_1e21_V_per_m2": -7.8, "asymmetry": 0.16, "isotope": "91Zr", "quadrupole_coupling_size_MHz": 33.2, "highest_NQR_line_MHz": 9.91}, "Zr4": {"Vzz_1e21_V_per_m2": 10.6, "asymmetry": 0.63, "isotope": "91Zr", "quadrupole_coupling_size_MHz": 45.1, "highest_NQR_line_MHz": 12.7}, "Ti1": {"Vzz_1e21_V_per_m2": -5.46, "asymmetry": 0.5, "Vzz_axis": "at 67° to its shortest bond (to O)", "isotope": "49Ti", "quadrupole_coupling_size_MHz": 32.6, "highest_NQR_line_MHz": 6.81}, "Ti2": {"Vzz_1e21_V_per_m2": -4.17, "asymmetry": 0.31, "Vzz_axis": "at 65° to its shortest bond (to O)", "isotope": "49Ti", "quadrupole_coupling_size_MHz": 24.9, "highest_NQR_line_MHz": 5.29}, "Ti3": {"Vzz_1e21_V_per_m2": 5.95, "asymmetry": 0.89, "Vzz_axis": "at 44° to its shortest bond (to O)", "isotope": "49Ti", "quadrupole_coupling_size_MHz": 35.5, "highest_NQR_line_MHz": 6.97}, "Ti4": {"Vzz_1e21_V_per_m2": -3.9, "asymmetry": 0.95, "Vzz_axis": "at 71° to its shortest bond (to O)", "isotope": "49Ti", "quadrupole_coupling_size_MHz": 23.3, "highest_NQR_line_MHz": 4.5}, "O1": {"Vzz_1e21_V_per_m2": -2.23, "asymmetry": 0.37, "isotope": "17O", "quadrupole_coupling_size_MHz": 1.38, "highest_NQR_line_MHz": 0.404}, "O2": {"Vzz_1e21_V_per_m2": 1.59, "asymmetry": 0.4, "isotope": "17O", "quadrupole_coupling_size_MHz": 0.985, "highest_NQR_line_MHz": 0.287}, "O3": {"Vzz_1e21_V_per_m2": -2.75, "asymmetry": 0.53, "isotope": "17O", "quadrupole_coupling_size_MHz": 1.7, "highest_NQR_line_MHz": 0.488}, "O4": {"Vzz_1e21_V_per_m2": 2.23, "asymmetry": 0.98, "isotope": "17O", "quadrupole_coupling_size_MHz": 1.38, "highest_NQR_line_MHz": 0.367}, "O5": {"Vzz_1e21_V_per_m2": 1.28, "asymmetry": 0.47, "isotope": "17O", "quadrupole_coupling_size_MHz": 0.791, "highest_NQR_line_MHz": 0.228}, "O6": {"Vzz_1e21_V_per_m2": 1.96, "asymmetry": 0.63, "isotope": "17O", "quadrupole_coupling_size_MHz": 1.21, "highest_NQR_line_MHz": 0.341}, "O7": {"Vzz_1e21_V_per_m2": 1.12, "asymmetry": 0.09, "isotope": "17O", "quadrupole_coupling_size_MHz": 0.691, "highest_NQR_line_MHz": 0.207}, "O8": {"Vzz_1e21_V_per_m2": -2.39, "asymmetry": 0.59, "isotope": "17O", "quadrupole_coupling_size_MHz": 1.48, "highest_NQR_line_MHz": 0.419}, "O9": {"Vzz_1e21_V_per_m2": -3.09, "asymmetry": 0.34, "isotope": "17O", "quadrupole_coupling_size_MHz": 1.91, "highest_NQR_line_MHz": 0.561}, "O10": {"Vzz_1e21_V_per_m2": -1.41, "asymmetry": 0.79, "isotope": "17O", "quadrupole_coupling_size_MHz": 0.875, "highest_NQR_line_MHz": 0.24}, "O11": {"Vzz_1e21_V_per_m2": 1.8, "asymmetry": 0.42, "isotope": "17O", "quadrupole_coupling_size_MHz": 1.12, "highest_NQR_line_MHz": 0.324}, "O12": {"Vzz_1e21_V_per_m2": 1.64, "asymmetry": 0.85, "isotope": "17O", "quadrupole_coupling_size_MHz": 1.01, "highest_NQR_line_MHz": 0.275}, "O13": {"Vzz_1e21_V_per_m2": -2.57, "asymmetry": 0.58, "isotope": "17O", "quadrupole_coupling_size_MHz": 1.59, "highest_NQR_line_MHz": 0.452}, "O14": {"Vzz_1e21_V_per_m2": -2.1, "asymmetry": 0.38, "isotope": "17O", "quadrupole_coupling_size_MHz": 1.3, "highest_NQR_line_MHz": 0.38}, "O15": {"Vzz_1e21_V_per_m2": -3.62, "asymmetry": 0.42, "isotope": "17O", "quadrupole_coupling_size_MHz": 2.24, "highest_NQR_line_MHz": 0.651}, "O16": {"Vzz_1e21_V_per_m2": 2.25, "asymmetry": 0.69, "isotope": "17O", "quadrupole_coupling_size_MHz": 1.4, "highest_NQR_line_MHz": 0.388}}}, "ground_state": {"method": "r²SCAN", "program": "dft", "energy_above_hull_meV_per_atom": 21, "magnetic_order": "none"}, "notes_on_the_results": {"notes": ["Where the asymmetry is near 1, Vzz's sign and axis say little.", "The remaining notes are on the crystal's structure and ground state.", "Another structure of this formula, one from Alexandria in space group P2/c, lies 17 meV per atom below the crystal."]}, "run_times": {"this_property": ["r²SCAN single point with electric field gradients (24 atoms, 150 k-points): 25 s on 16 vCPUs (AMD EPYC)."]}}